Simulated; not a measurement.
{"formula": "Ba2Sb2O5", "space_group": "P2_1/c", "property": "phonon spectrum", "method": {"name": "harmonic phonons by finite displacements in r²SCAN", "program": "The DFT code for the forces and phonopy 4.13 for the interpolation, with our own scripts for the force constants and sums", "known_error": "In our tests of r²SCAN on insulators without moments, the highest optical frequency at Γ, without any longitudinal shift, was typically 1.3% from the measured one (91 crystals) and the entropy at 298 K 1.2% (62), with nine in ten within about 6 and 4%, but one soft polar mode was 30% too low."}, "notes": ["The force constants are from frozen waves at 8 distinct wavevectors, on a superlattice that is at least 11 Å across.", "The LO–TO splitting is from Born charges and ε∞ found by perturbation theory with r²SCAN.", "The optical frequencies at Γ are without the shift of the longitudinal modes.", "The sums over the modes are given whether or not the crystal survives to each temperature, and leave out anharmonicity and thermal expansion.", "An instability between the calculated wavevectors could be missed, as could a weak one to a uniform strain.", "The Debye temperature is that of a Debye spectrum with the same mean frequency, and can lie far from the usual one, which rests on the sound waves.", "The dispersion's lines are in the reciprocal axes of the conventional cell, and run from Γ up to the wave that doubles the primitive cell. A point with * is interpolated, which is least sure for the lowest branches, and can make a real mode imaginary. At ζ = 0 the longitudinal modes have their shift for that direction.", "Wavevectors q are in the reciprocal axes of the conventional cell.", "The values leave out spin–orbit coupling.", "The remaining notes are on the crystal's structure and ground state.", "The gap in r²SCAN is typically 20 to 30% too narrow, by our tests."], "caution": "The crystal's structure or ground state is in some doubt; see the notes after the results.", "structure": {"cell": {"a": 7.213, "b": 7.579, "c": 5.968, "beta": 95.42}, "sites": [["Ba", "4e", 0.3572, 0.0764, 0.2391], ["Sb", "4e", 0.1365, 0.6149, 0.242], ["O", "2a", 0, 0, 0], ["O", "4e", 0.3087, 0.0808, 0.7179], ["O", "4e", 0.3145, 0.7409, 0.4568]], "relaxed_in": "r²SCAN", "starting_structure": "a guess, made by putting other elements into another crystal's structure, and relaxing or resizing it with learned potentials"}, "values": {"has_imaginary_modes": false, "highest_frequency_cm-1": 677, "optical_frequencies_at_gamma_cm-1": [37, 49, 59, 66, 71, 84, 86, 88, 89, 90, 102, 103, 107, 117, 120, 122, 123, 131, 144, 145, 153, 164, 168, 170, 172, 173, 185, 190, 195, 222, 223, 270, 276, 285, 317, 318, 325, 332, 346, 355, 369, 460, 507, 543, 558, 567, 568, 643, 644, 646, 657], "highest_longitudinal_frequency_at_gamma_cm-1": 677, "frequencies_at_zone_boundary_cm-1": {"q = (0, 1/2, 0)": [29, 29, 45, 45, 69, 69, 78, 78, 81, 81, 90, 90, 101, 101, 109, 109, 118, 118, 122, 122, 138, 138, 154, 154, 156, 156, 173, 173, 188, 188, 207, 207, 225, 225, 278, 278, 303, 303, 326, 326, 346, 346, 359, 359, 489, 489, 550, 550, 598, 598, 647, 647, 663, 663], "q = (1/2, 0, 0)": [36, 40, 41, 42, 53, 58, 73, 75, 81, 82, 91, 98, 99, 103, 112, 114, 115, 124, 126, 129, 139, 140, 150, 159, 159, 164, 170, 178, 187, 190, 198, 202, 224, 225, 266, 271, 291, 296, 322, 324, 332, 361, 374, 387, 460, 533, 555, 564, 568, 570, 641, 646, 659, 668], "q = (1/2, 1/2, 1/2)": [41, 41, 60, 60, 72, 72, 78, 78, 80, 80, 91, 91, 101, 101, 103, 103, 109, 109, 124, 124, 144, 144, 162, 162, 167, 167, 175, 175, 187, 187, 194, 194, 268, 268, 271, 271, 308, 308, 310, 310, 346, 346, 369, 369, 497, 497, 562, 562, 575, 575, 640, 640, 664, 664], "q = (0, 0, 1/2)": [41, 41, 52, 52, 60, 60, 70, 70, 74, 74, 87, 87, 93, 93, 107, 107, 111, 111, 125, 125, 143, 143, 161, 161, 166, 166, 177, 177, 182, 182, 198, 198, 266, 266, 288, 288, 298, 298, 332, 332, 356, 356, 367, 367, 489, 489, 546, 546, 594, 594, 643, 643, 655, 655], "q = (0, 1/2, 1/2)": [44, 44, 62, 62, 64, 64, 75, 75, 77, 77, 90, 90, 91, 91, 107, 107, 116, 116, 129, 129, 143, 143, 157, 157, 164, 164, 173, 173, 183, 183, 192, 192, 270, 270, 271, 271, 312, 312, 325, 325, 339, 339, 375, 375, 487, 487, 548, 548, 596, 596, 646, 646, 657, 657], "q = (1/2, 0, 1/2)": [44, 44, 62, 62, 66, 66, 74, 74, 77, 77, 84, 84, 108, 108, 111, 111, 117, 117, 126, 126, 138, 138, 160, 160, 166, 166, 177, 177, 183, 183, 193, 193, 257, 257, 283, 283, 302, 302, 317, 317, 339, 339, 381, 381, 504, 504, 559, 559, 570, 570, 639, 639, 663, 663], "q = (1/2, 1/2, 0)": [54, 54, 56, 56, 69, 69, 77, 77, 91, 91, 95, 95, 109, 109, 114, 114, 119, 119, 122, 122, 129, 129, 142, 142, 160, 160, 173, 173, 185, 185, 202, 202, 231, 231, 274, 274, 293, 293, 326, 326, 339, 339, 372, 372, 492, 492, 547, 547, 596, 596, 650, 650, 655, 655]}, "dispersion_cm-1": {"(ζ, 0, 0)": {"ζ = 0": [0, 0, 0, 37, 59, 63, 66, 71, 86, 88, 89, 90, 95, 102, 105, 107, 117, 122, 123, 131, 137, 144, 153, 165, 167, 168, 170, 172, 182, 190, 190, 195, 222, 227, 270, 276, 285, 318, 319, 325, 346, 355, 369, 386, 460, 543, 543, 567, 568, 575, 643, 644, 657, 670], "ζ = 1/4*": [18, 20, 47, 49, 55, 56, 65, 69, 81, 82, 93, 93, 98, 105, 107, 109, 115, 122, 129, 131, 134, 143, 151, 161, 161, 169, 172, 179, 180, 189, 195, 197, 223, 226, 269, 272, 286, 309, 318, 326, 339, 359, 372, 387, 460, 536, 551, 565, 569, 573, 642, 645, 658, 669], "ζ = 1/2": [36, 40, 41, 42, 53, 58, 73, 75, 81, 82, 91, 98, 99, 103, 112, 114, 115, 124, 126, 129, 139, 140, 150, 159, 159, 164, 170, 178, 187, 190, 198, 202, 224, 225, 266, 271, 291, 296, 322, 324, 332, 361, 374, 387, 460, 533, 555, 564, 568, 570, 641, 646, 659, 668]}, "(0, ζ, 0)": {"ζ = 0": [0, 0, 0, 40, 49, 59, 68, 71, 84, 86, 88, 89, 94, 103, 107, 111, 117, 120, 122, 131, 139, 144, 145, 153, 165, 168, 170, 173, 185, 186, 190, 222, 223, 234, 276, 285, 299, 317, 318, 327, 332, 355, 360, 369, 475, 507, 543, 558, 567, 613, 643, 646, 657, 677], "ζ = 1/4*": [16, 25, 36, 49, 58, 61, 64, 75, 83, 85, 87, 92, 96, 100, 104, 113, 120, 120, 127, 127, 139, 140, 147, 151, 161, 166, 169, 176, 187, 187, 195, 214, 225, 231, 276, 282, 303, 306, 325, 325, 338, 352, 359, 364, 479, 502, 546, 554, 579, 609, 644, 652, 654, 673], "ζ = 1/2": [29, 29, 45, 45, 69, 69, 78, 78, 81, 81, 90, 90, 101, 101, 109, 109, 118, 118, 122, 122, 138, 138, 154, 154, 156, 156, 173, 173, 188, 188, 207, 207, 225, 225, 278, 278, 303, 303, 326, 326, 346, 346, 359, 359, 489, 489, 550, 550, 598, 598, 647, 647, 663, 663]}, "(0, 0, ζ)": {"ζ = 0": [0, 0, 0, 37, 59, 66, 71, 84, 86, 88, 89, 90, 101, 102, 107, 114, 117, 122, 122, 123, 131, 144, 149, 153, 165, 168, 170, 172, 174, 190, 195, 205, 222, 270, 276, 285, 287, 318, 325, 329, 346, 355, 369, 370, 460, 516, 543, 567, 568, 615, 643, 644, 656, 657], "ζ = 1/4*": [25, 31, 42, 49, 60, 64, 64, 76, 82, 83, 87, 90, 97, 98, 110, 113, 114, 120, 128, 133, 133, 140, 153, 155, 161, 164, 168, 179, 181, 187, 193, 205, 236, 278, 280, 282, 299, 305, 329, 329, 348, 359, 367, 369, 465, 512, 543, 555, 581, 608, 641, 648, 650, 660], "ζ = 1/2": [41, 41, 52, 52, 60, 60, 70, 70, 74, 74, 87, 87, 93, 93, 107, 107, 111, 111, 125, 125, 143, 143, 161, 161, 166, 166, 177, 177, 182, 182, 198, 198, 266, 266, 288, 288, 298, 298, 332, 332, 356, 356, 367, 367, 489, 489, 546, 546, 594, 594, 643, 643, 655, 655]}}, "density_of_states": {"bin_width_cm-1": 40, "percent_of_modes": [2, 14, 17, 12, 14, 2, 4, 6, 6, 4, 0, 1, 2, 4, 4, 1, 7]}, "mean_frequency_cm-1": 247, "mean_frequency_by_element_cm-1": {"Ba": 97, "Sb": 162, "O": 341}, "debye_temperature_of_the_mean_frequency_K": 474, "widest_gap_cm-1": 63, "branch_groups": [{"branches": 44, "range_cm-1": [0, 396], "kinetic_energy_percent": {"O": 47, "Ba": 27, "Sb": 25}}, {"branches": 6, "range_cm-1": [459, 623], "kinetic_energy_percent": {"O": 92}}, {"branches": 4, "range_cm-1": [634, 677], "kinetic_energy_percent": {"O": 92}}], "zero_point_energy_meV_per_atom": 46.0, "vibrational_free_energy_meV_per_atom": {"50 K": 45, "100 K": 41, "200 K": 24, "298 K": -2, "600 K": -123, "1000 K": -341}, "vibrational_entropy_J_per_K_mol_atoms": {"50 K": 3.9, "100 K": 10.7, "200 K": 21.8, "298 K": 29.9, "600 K": 45.9, "1000 K": 58.2}, "isochoric_heat_capacity_J_per_K_mol_atoms": {"50 K": 6.9, "100 K": 13.0, "200 K": 18.8, "298 K": 21.4, "600 K": 23.9, "1000 K": 24.5}, "isochoric_specific_heat_at_298_K_J_per_g_K": 0.322, "mean_on_site_force_constant_N_per_m": {"Ba": 93, "Sb": 320, "O": 142}, "rms_displacement_along_one_axis_at_298_K_Å": {"Ba": 0.101, "Sb": 0.091, "O": 0.126}, "rms_displacement_along_one_axis_at_0_K_Å": {"Ba": 0.039, "Sb": 0.037, "O": 0.068}, "rms_displacement_by_axis_at_298_K_Å": {"Ba": {"a": 0.105, "b": 0.093, "c": 0.105}, "Sb": {"a": 0.088, "b": 0.088, "c": 0.099}, "O": {"a": 0.124, "b": 0.119, "c": 0.133}}}, "ground_state": {"method": "r²SCAN", "program": "dft", "energy_above_hull_meV_per_atom": 52, "magnetic_order": "none"}, "notes_on_the_results": {"notes": ["The zone's boundary is listed only where a wave doubles the cell. The softest mode there has 52% of its kinetic energy on Ba, 36% on Sb and 12% on O, and moves the atoms mostly along a.", "The remaining notes are on the crystal's structure and ground state.", "The crystal lies 52 meV per atom above another structure of this formula, one from the Materials Project in space group Pnma."]}, "run_times": {"this_property": ["r²SCAN single point, 132 runs: from 9 s (18 atoms, 96 k-points) to 62 s (36 atoms, 48 k-points) on 16 vCPUs, summing to 62 min.", "r²SCAN DFPT permittivity and Born charges with their ground state (18 atoms, 48 k-points, further k-points of its own for the field's response): 32 s on 16 vCPUs (AMD EPYC).", "phonopy, phonon spectrum and thermal properties from given force constants (18 atoms): 4 s on 4 vCPUs (AMD EPYC).", "phonopy, phonon density of states from given force constants (18 atoms): 3 s on 4 vCPUs (AMD EPYC).", "phonopy, phonon dispersion from given force constants (18 atoms): 2 s on 4 vCPUs (AMD EPYC).", "Together these used 17 vCPU-hours."]}}